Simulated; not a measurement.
{"formula": "RuO2", "space_group": "P4_2/mnm", "property": "the optical frequencies, with the atoms that move in each", "method": {"name": "lattice dynamics at Γ, starting from the crystal as relaxed in r²SCAN+D4", "program": "our DFT code", "run_in": "r²SCAN+D4", "as_run": ["Our DFT code calculated the vibrations at Γ from displacements in r²SCAN+D4, for the relaxed crystal, in its magnetic order."], "in_general": "The harmonic frequencies at the zone centre of the primitive cell are calculated in the ground state's own method and magnetic order, for a metal or an insulator. They leave out the longitudinal shift, anharmonicity and the rest of the zone, so they can't show that a crystal is stable. Against 15 or more crystals' measurements, r²SCAN's and HSE06's highest frequency was typically 2 or 3% off, more if soft. Our DFT code gives the force constants, or VASP the forces on displaced atoms, from which our own scripts take them. The scripts impose the crystal's symmetry and the acoustic sum rule, and find the modes.", "caveats": ["The ground state's runs didn't search the filling of the open d or f shell, so a state of lower energy, perhaps with a gap, may have been missed."]}, "notes": ["Our DFT code calculated the vibrations at Γ from displacements in r²SCAN+D4, for the relaxed crystal, in its magnetic order."], "structure": {"cell": {"a": 4.487, "c": 3.107}, "sites": [["Ru", "2a", 0, 0, 0], ["O", "4f", 0.3046, 0.3046, 0]], "relaxed_in": "r²SCAN+D4", "starting_structure": "a measured one from the Crystallography Open Database"}, "values": {"lowest_optical_vibration_at_Γ_in_cm⁻¹": 176, "highest_vibration_at_Γ_without_the_longitudinal_shift_in_cm⁻¹": 716}, "notes_on_the_results": {"notes": ["Optical vibrations at Γ in cm⁻¹, each with the element that has the largest share of its kinetic energy: 176 (100% O), 182 (93% Ru), 299 (×2, 99% Ru), 404 (×2, 86% O), 415 (100% O), 502 (76% O), 527 (×2, 100% O), 569 (93% O), 652 (×2, 89% O), 669 (100% O), 716 (100% O).", "Each element's frequency in cm⁻¹, if one of its atoms moved in every primitive cell, all in step, with the other atoms held, as a root mean square over sites and directions: Ru 268 and O 521. That leaves out the forces between an atom and its own copies, the nearest 3.1 Å away, so an atom that moved alone could be far faster. The root mean square of all the frequencies at Γ, with the three acoustic ones as zero, is 452 cm⁻¹."]}, "run_times": {"this_calculation": ["Our DFT code, r²SCAN+D4 finite-difference Γ-point phonons with their ground state (6 atoms, 1,408 k-points, spin-polarised): 4.4 min on 16 vCPUs (AMD EPYC)."]}}